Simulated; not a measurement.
{"formula": "Ti5ON4", "space_group": "Immm", "property": "band gap", "method": {"name": "HSE06, without phonons or spin–orbit coupling", "program": "dft", "known_error": "In our tests HSE06 closed several narrow gaps, of up to 0.3 eV, and an optical one of 0.75 eV. A zero can also be false where the real crystal has a lower symmetry."}, "notes": ["The calculation keeps the crystal's symmetry, so it could miss a gap that needs orbitals or charges to order, or atoms to pair."], "values": {"band_gap_eV": 0.0}, "structure": {"cell": {"a": 2.994, "b": 4.236, "c": 15.031}, "sites": [["Ti", "2a", 0, 0, 0], ["Ti", "4i", 0, 0, 0.1991], ["Ti", "4i", 0, 0, 0.3939], ["O", "2d", 0.5, 0, 0.5], ["N", "4j", 0.5, 0, 0.0992], ["N", "4j", 0.5, 0, 0.2994]], "relaxed_in": "r²SCAN", "starting_structure": "a calculated one from the Alexandria database"}, "ground_state": {"method": "r²SCAN", "program": "dft", "energy_above_hull_meV_per_atom": 35, "band_gap_eV": 0.0, "magnetic_order": "none"}, "run_times": {"this_property": ["HSE06 single point with band energies (10 atoms, 200 k-points, bands at 11 k-points): 3.0 min on 16 vCPUs (AMD EPYC).", "HSE06 single point (10 atoms, 200 k-points): 33 s on 16 vCPUs (AMD EPYC).", "Together these used 57 vCPU-minutes."]}}